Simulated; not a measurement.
{"formula": "EuF3", "space_group": "Pnma", "property": "lattice thermal conductivity", "of": {"temperature_K": 600}, "method": {"name": "the phonons' Boltzmann equation with three-phonon, four-phonon and isotope scattering but none by spins, and wave-like tunnelling between branches, on forces from r²SCAN", "program": "The DFT code, phono3py 4.13 and FourPhonon 1.3, with our own scripts for the force constants", "known_error": "In our tests near 300 K, some in PBEsol, crystals that were too anharmonic for this method or had imaginary modes came out at 0.3 to 4 times the measured value."}, "notes": ["The forces are those of the ferromagnetic state that was calculated, at 0 K. Heat that the spins carry is left out, and so is their scattering of phonons. That scattering would lower the lattice's part, above all where the spins are disordered. In our test at 300 K, MnF₂, MnO and MnTe, and NiO and Fe₂O₃ with a U, came out at 0.7 to 1.4 times their measured conductivities, but Cr₂O₃ at 3.4 times.", "Wavevectors q are in the reciprocal axes of the conventional cell.", "The remaining notes are on the crystal's structure and ground state.", "r²SCAN puts Eu's filled 4f levels too high, which narrows the gap of a compound of divalent Eu or closes it, and its volume can be 5% too small. It also binds trivalent Eu too weakly, by about 0.6 eV for each Eu atom beyond its usual error, in our test against measurement.", "Beside the open 4f shell of trivalent Ce, Eu or Yb, the gap in r²SCAN usually opens at the 4f levels, and was 4 to 8 times too narrow in our tests on five oxides.", "r²SCAN can choose the wrong magnetic order, or give one to a crystal that really has none."], "caution": "Some of these results are doubtful; see the notes after them.", "values": {"conductivity_W_per_m_K": null}, "structure": {"cell": {"a": 6.64, "b": 7.017, "c": 4.368}, "sites": [["Eu", "4c", 0.133, 0.25, 0.0642], ["F", "4c", 0.4817, 0.25, 0.9267], ["F", "8d", 0.1652, 0.5657, 0.8961]], "relaxed_in": "r²SCAN", "starting_structure": "a measured one from the Crystallography Open Database"}, "ground_state": {"method": "r²SCAN", "program": "dft", "energy_above_hull_meV_per_atom": 0, "magnetic_order": "ferromagnetic", "kind_of_order_is_decided_in_this_method": false}, "notes_on_the_results": {"notes": ["The conductivity isn't settled, since at 600 K the calculated widths of its phonons are on average 9.6% of their frequencies, and we trust this perturbation theory only up to 8%. The fitted force constants give no imaginary phonon.", "The solution itself came to 1.67 W/(m K), as a mean over directions. That and the figures below may be far off, and count as no values. In our tests, crystals that were too anharmonic mostly came out at 0.4 to 0.9 times their measured conductivities, but CuI at 4 times. The force constants were fitted to the forces in 46 randomly displaced supercells, with Born charges found by perturbation theory with PBEsol+U, on the crystal as relaxed in that, with a U of 8.8 eV on Eu.", "By direction, the solution came to 1.70 W/(m K) along a, 1.79 along b and 1.51 along c.", "The heat capacity is 3.15 MJ/(m³ K). In displacements as large as classical thermal motion's, the cubic forces are 24% of the harmonic ones. The strongest bonds set that figure, which says little of a loosely held atom. Over all the modes, most of which carry little heat, the phonons' widths are on average 9.6% of their frequencies. Four-phonon collisions make 12% of the scattering of those that carry the heat.", "Half of the heat is carried by phonons below 59 cm⁻¹, and nine tenths below 194, in a spectrum that reaches 472. Half is carried by free paths of over 4.3 nm, in modes that hold 1.1% of the heat capacity. Half is carried by phonons that are faster than 2.4 km/s, and half by those that live longer than 1.5 ps. These medians follow whichever modes still carry the heat, so more scattering can raise them.", "By frequency, in steps of 50 cm⁻¹ from zero, the shares of the heat are 39, 30, 14, 8, 3 and 2%, with 4% above 300. By branch, counted from the lowest at each wavevector, the first 6 carry 20, 22, 19, 3, 3 and 4%, and the other 42 together 28%.", "These are the 8 modes with the largest shares of the heat on this mesh of 441 wavevectors, each with its number of equivalent wavevectors, its frequency, speed and lifetime, and their joint share: branch 3 at q = (1/7, 0, 0), ×2, 39 cm⁻¹, 5.3 km/s, 7.8 ps, 3.3%; branch 2 at q = (0, 1/7, 0), ×2, 18 cm⁻¹, 2.7 km/s, 29 ps, 2.9%; branch 3 at q = (1/7, 1/7, 0), ×4, 53 cm⁻¹, 5.1 km/s, 3.7 ps, 2.5%; branch 3 at q = (0, 1/7, 0), ×2, 39 cm⁻¹, 5.7 km/s, 5.2 ps, 2.3%; branch 2 at q = (1/7, 0, 0), ×2, 22 cm⁻¹, 3.0 km/s, 17 ps, 2.3%; branch 2 at q = (0, 0, 1/9), ×2, 26 cm⁻¹, 3.0 km/s, 13 ps, 2.2%; branch 1 at q = (0, 1/7, 0), ×2, 17 cm⁻¹, 2.5 km/s, 24 ps, 2.0%; branch 1 at q = (0, 1/7, 1/9), ×4, 31 cm⁻¹, 2.7 km/s, 8.6 ps, 1.9%. The modes nearest Γ also stand for the longer waves that the mesh misses, so their shares, and those of the lowest frequencies, depend on the mesh.", "It would be 9% higher without four-phonon scattering, the same with one isotope of each element, and the same by relaxation times, which treat every collision as resisting the flow. Tunnelling between modes gives 36% of it, or 0.60 W/(m K), which is left out of the shares of the heat above. Our own correction for the longest sound waves, which phono3py's mesh samples poorly, gives 9% of the conductivity. In grains of 100 nm, whose walls scatter every phonon, it is 1.54 W/(m K), or 92% as much. That includes 0.60 W/(m K) of tunnelling, which was calculated again with the walls' scattering added to the modes' widths. Of the heat in those grains, tunnelling aside, half is carried below 67 cm⁻¹ and nine tenths below 204, and the lowest three branches carry 57%. With tunnelling, the conductivity within such a grain is 1.58 W/(m K) along a, 1.64 along b and 1.41 along c. Tunnelling isn't calculated again for the mean values without four-phonon scattering and with one isotope of each element, but is held at 0.60 W/(m K).", "By the fitted force constants, the lowest optical mode at Γ is 79 cm⁻¹, with 95% of its kinetic energy on Eu; and the lowest mode of the waves that double the cell, at q = (1/2, 0, 0), is 41 cm⁻¹, moving the atoms mostly along b, with 95% of its kinetic energy on Eu. A mode can be low because its atoms are heavy, so these shares needn't show which atom is held most loosely.", "At 600 K its phonons are strongly damped. Heat then also shifts their frequencies, which is left out, and can change the value by a third or more.", "A separate calculation of its harmonic spectrum, by frozen waves, found no imaginary mode at its own wavevectors.", "The remaining notes are on the crystal's structure and ground state.", "Its Eu has a moment of about 6 μB, which marks it as trivalent, or nearly so. The real trivalent ion has no moment in its ground state, since its orbital moment, which is left out here, cancels its spin. r²SCAN also puts its one empty majority-spin 4f level at or just above the Fermi level, which closes any real gap or makes it far too narrow.", "The magnetic order is undecided, since the lowest states are too close to rank with confidence.", "The gap depends on the order: in r²SCAN and on the same k-points, another state, with opposed spins and no net moment, has a gap that is 0.08 eV wider.", "A distortion to a lower symmetry strains the crystal by up to 0.4% and shifts atoms by up to 0.03 Å, which is averaged out in the structure that is given."]}, "run_times": {"this_property": ["Drawing of randomly displaced supercells: 3 s on 4 vCPUs (Intel Xeon).", "r²SCAN single point, 50 runs (spin-polarised): from 55 s (96 atoms, 6 k-points) to 7.8 min (160 atoms, 12 k-points) on 16 vCPUs, summing to 1.8 h.", "PBEsol+U single point, 2 runs (32 atoms, 24 k-points, spin-polarised): 35 to 66 s each on 4 vCPUs (AMD EPYC).", "PBEsol+U single point (16 atoms, 180 k-points, spin-polarised): 10 s on 16 vCPUs (AMD EPYC).", "PBEsol+U search for the lowest filling of the orbitals (32 atoms, 9 k-points, spin-polarised, light settings): 4.0 min on 4 vCPUs (AMD EPYC).", "PBEsol+U relaxation, 2 runs (32 atoms, spin-polarised): 36 s (24 k-points, 6 steps) and 81 s (90 k-points, 2 steps) on 16 vCPUs (AMD EPYC).", "PBEsol+U single point with band energies, 3 runs (16 atoms, 180 k-points, spin-polarised): from 12 s (bands at 10 k-points) to 21 s (bands at 103 k-points) on 16 vCPUs (AMD EPYC), summing to 48 s.", "PBEsol+U DFPT permittivity and Born charges with their ground state (16 atoms, 48 k-points, spin-polarised): 4.2 min on 16 vCPUs (AMD EPYC).", "phono3py and FourPhonon, phonon Boltzmann transport with three-phonon scattering and randomly sampled four-phonon processes, after a fit of force constants to given forces (16 atoms, 441 three-phonon q-points): 3.2 min on 16 vCPUs (AMD EPYC).", "Together these used 32 vCPU-hours."]}}